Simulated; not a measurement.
{"formula": "Rb3PdO2", "space_group": "Pnnm", "property": "a calculation that gave no result", "of": {"calculation": "a calculation of field gradients", "settings": {"element": "Rb", "spin_orbit": false}}, "method": {"name": "a calculation of field gradients, for the crystal as relaxed in r²SCAN+rVV10", "program": "dft"}, "notes": ["The remaining notes are on the crystal's structure and ground state.", "Without a U, the gap in r²SCAN+rVV10 of a compound with moments on an open d shell can be several times too narrow.", "r²SCAN+rVV10 can choose the wrong magnetic order, or give one to a crystal that really has none."], "structure": {"cell": {"a": 6.022, "b": 10.85, "c": 4.49}, "sites": [["Rb", "2a", 0, 0, 0], ["Rb", "4g", 0.391, 0.2362, 0], ["Pd", "2c", 0, 0.5, 0], ["O", "4g", 0.2509, 0.6126, 0]], "relaxed_in": "r²SCAN+rVV10", "starting_structure": "a calculated one from the Alexandria database"}, "ground_state": {"method": "r²SCAN+rVV10", "program": "dft", "energy_above_hull_meV_per_atom": 55, "magnetic_order": "antiferromagnetic"}, "notes_on_the_results": {"notes": ["The electrons settled in another state when they were calculated again."]}, "run_times": {"this_calculation": ["r²SCAN+rVV10 single point with electric field gradients, 2 runs (24 atoms, 60 k-points, spin-polarised): 38 to 67 s each on 16 vCPUs."]}}